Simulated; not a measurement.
{"property": "capture of carriers at a defect's level", "host": "Hf₀.₅Zr₀.₅O₂ in hafnia's polar orthorhombic form, with Hf and Zr in alternate (001) planes", "formula": "HfZrO4", "space_group": "Pc", "defect": "La on a site of Zr next to Ta on a site of Hf", "symbol": "La_Zr–Ta_Hf", "level": "(-1/-2)", "series": ["Capture at the levels of La_Zr–Ta_Hf in Hf₀.₅Zr₀.₅O₂ in hafnia's polar orthorhombic form, with Hf and Zr in alternate (001) planes", "Capture at the (-1/-2) level of La_Zr in Hf₀.₅Zr₀.₅O₂ in hafnia's polar orthorhombic form, with Hf and Zr in alternate (001) planes, alone and with a neighbouring defect", "Capture at the (-1/-2) level of Ta_Hf in Hf₀.₅Zr₀.₅O₂ in hafnia's polar orthorhombic form, with Hf and Zr in alternate (001) planes, alone and with a neighbouring defect"], "method": "Every value is calculated by DFT, and not measured, in our plane-wave PAW DFT code. Each is under its method's name: the screened hybrid HSE06; DD-r²SCAN, which is r²SCAN with a share of 1/ε∞ = 0.205 of unscreened exact exchange; the middle-range hybrid HISS; or plain r²SCAN, whose gap is too narrow. The cell has 144 sites, on r²SCAN's lattice, with one mean-value k-point and smooth cutoffs centred on 510 eV (HSE06 and HISS) and 540 eV (DD-r²SCAN and r²SCAN). Each charge's start came from a search of many sites, shapes and spins in r²SCAN and HSE06, on an earlier build. HSE06 relaxed those starts. To find two states that a downhill path joins, one charge's structure is then given the other charge and relaxed. Each method relaxed both states at those spins, and followed each along the line through the minima, with closed shells kept unpolarised. Lower electronic states were searched for at both minima's structures, and not at the other points. The points take a looser SCF tolerance than the default, which moved a test's energy by under 0.2 meV. Where the carrier leaves its orbital on the defect, the difference of the two curves is extended as a straight line. Levels have Kumagai and Oba's correction (Phys. Rev. B 89, 195205), and count from that method's own band edges. The ions beyond the cell are added, as a second vibration that a point charge displaces, to the relaxation energies, Huang–Rhys factors, light, barriers and cross-sections. Cross-sections follow Alkauskas, Yan and Van de Walle (Phys. Rev. B 90, 075202), on each method's anharmonic curves. All take HSE06's electron–phonon coupling with the bands within 26 meV of the edge, uncorrected for the cell's charge, and a point charge's Sommerfeld factor at HSE06's harmonic mean mass. That analysis is by our own code. There is no spin–orbit coupling, dispersion term, vibrational entropy or narrowing of the gap by vibrations.", "lab_check": {"result": "This kind missed most of the marks that were set before it was compared with measurements. Only its levels passed. The figures are HSE06's, mostly for Si, Ge and GaN, and no gate oxide or silicon nitride was checked.", "levels": "Passed in HSE06 and DD-r²SCAN, and missed in the other two. 55 of 57 were found, and missed by 0.13 eV on average (10% of the gap), and by up to 0.67. DD-r²SCAN's missed by 0.13, HISS's by 0.18 and r²SCAN's by 0.28. Differences within a host missed by 0.14 eV, which is 90% of their mean size, though those over 0.2 eV had the right sign in 93% of pairs. The only three in oxides (Ga₂O₃ and ZnO) were all about 0.4 eV too shallow (34 to 71% of their depth). HSE06's gaps of GaN and AlN are 8% too narrow, and the other hybrids' 5 to 16% too wide. Oxides' gaps may be further off.", "relaxation_energies": "Missed. 20 were too large by 0.17 eV on average (53% of the measured mean), as an offset and not a factor, and the other hybrids' were larger still. In GaN about 0.07 eV of that comes from how the measured ones are defined. Changes within a host were good to 28%, and those over 0.1 eV had the right sign in 96% of pairs. Ten phonon energies were 37% too low, largely as they leave out the ions beyond the cell.", "light": "Missed. All 16 energies were too low, by 0.45 eV on average (17%; DD-r²SCAN's missed by 12% and HISS's by 11%) and by up to 1.3 in ZnO, though changes over 0.2 eV within a host all had the right sign. Ten widths in GaN were within 11% on average, but their order was unreliable.", "cross_sections": "Missed badly. 30 of 44 got a value. The 16 that release under three times their relaxation energy were off by a median factor of 10, and by up to 10⁵. The other 14 were off by a median factor of about 6,000, and by up to 10¹⁰ or more, nearly all too low, as were all 7 at attractive centres.", "barriers": "Missed. The cross-sections' own had a value for only 11, which missed by 0.02 eV on average, or as much as their size. Of the 16 classical barriers on the curves, 8 were under 0.1 eV, and the rest were 0.12 to 2.3 eV. So a high barrier or a small cross-section here doesn't show that the real capture is slow."}, "known_error": "A random sample, of 69 levels of 25 defects, was repeated in HSE06 in a cell about twice as large, at one k-point. In gaps over 2 eV the levels moved by 0.3% of the gap on average, the relaxation energies by 1.5% of their mean and the barriers by 5% of theirs. In narrower gaps those were 1.3%, 7% and 27%, the last mostly in a few cases. Cross-sections typically moved under twofold, but at worst by over 10⁵ (in Ge). By the later, fuller set of those repeats, about one in nine distances between the minima, and one in seven Huang–Rhys factors, moved by 10% or more. Searching 26 crossings in all coordinates changed their barriers by about 20% of their mean, and lowered 5 by over 0.1 eV. In a small cell, VASP's HSE06 repeated 172 sums of the two relaxation energies to 0.3% of their mean in the wider gaps, and to 0.5% in the narrower. In one more it ended in another electronic state, and was 55% higher. A barrier that rests on an extended curve is rough. Searching 61 defects again, with three times the random moves, found a lower state at 7 of their 183 stable charges (4%).", "definitions": "Q is the mass-weighted distance along the straight line from the higher charge's minimum (x = 0) to the lower's (x = 1). A charge's relaxation energy is its energy at the other's structure above its own minimum. Its phonon energy is from the cell's curvature along Q about that minimum, and its Huang–Rhys factor counts the phonons in its relaxation. A barrier on the curves is the least classical energy at which the two states meet, with the carrier at its band's edge. Tunnelling or a crossing off the line can make a real activation energy far lower, and a repulsive centre's field adds to it. Marcus's is (released − λ)²/4λ, for the mean relaxation energy λ, where the two are within twofold. A capture is inverted if it releases more than the final charge's relaxation energy. Light's energies are vertical ones, between the level and that band's edge. They're given where they lie in the gap and both charges keep the carrier on the defect, and don't show that it glows. A width is at half height, for a Gaussian. It takes one vibration along the line for all those in the cell, and so is narrower than they would give wherever soft and stiff ones both take part. A cross-section is for direct capture by many phonons alone, into one final structure, and is the coefficient over √(3kT/m), with the density-of-states mass. It leaves out capture through excited or hydrogen-like states, other vibrations, Auger capture and light, so a real one can be far larger. The carrier is taken to be in its band, though many oxides trap holes by themselves. A host's atom between the sites, with an empty site beside it, has sometimes just swung aside by about 1 Å, with its bonds whole. A small v is a vacancy.", "notes_with_values_in_HSE06_unless_they_name_another_method": ["In this host HSE06 traps a hole with no defect, about 0.35 eV from its band's edge. So a defect binds one only by as much as its level is deeper than that.", "Some of these results are doubtful; see the notes after them."], "band_gap_eV": {"HSE06": 5.62, "DD-r²SCAN": 6.33, "HISS": 6.49, "r²SCAN": 4.47}, "level_above_valence_band_eV": {"HSE06": 5.17, "DD-r²SCAN": 5.64, "HISS": 6.03, "r²SCAN": 4.33}, "distance_between_the_minima_u½Å": {"HSE06": 6.61, "DD-r²SCAN": 6.69, "HISS": 6.5, "r²SCAN": 6.61}, "longest_move_of_an_atom_Å": {"HSE06": 0.42, "DD-r²SCAN": 0.43, "HISS": 0.42, "r²SCAN": 0.42}, "part_of_each_relaxation_energy_from_ions_beyond_the_cell_eV": 0.29, "states": [{"charge": -1, "net_spin_μB": 1, "structure_in_HSE06": "One La lies on a 7-fold site of Zr, with 8 O at 2.21 to 2.86 Å. One Ta lies on a 7-fold site of Hf, with 7 O at 1.94 to 2.28 Å. Those two atoms are 3.58 Å apart.", "relaxation_energy_eV": {"HSE06": 1.42, "DD-r²SCAN": 1.48, "HISS": 1.6, "r²SCAN": 1.29}, "phonon_energy_meV": {"HSE06": 24, "DD-r²SCAN": 25, "HISS": 25, "r²SCAN": 24}, "Huang_Rhys_factor": {"HSE06": 50.0, "DD-r²SCAN": 52.0, "HISS": 56.0, "r²SCAN": 45.0}}, {"charge": -2, "net_spin_μB": 0, "structure_in_HSE06": "One La lies on a 7-fold site of Zr, with 8 O at 2.22 to 2.64 Å. One Ta lies 0.46 Å from a 7-fold site of Hf, with 6 O at 1.99 to 2.24 Å. Those two atoms are 3.66 Å apart.", "relaxation_is_a_rough_one_from_an_extended_curve_in": "r²SCAN", "relaxation_energy_eV": {"HSE06": 1.08, "DD-r²SCAN": 1.16, "HISS": 1.19, "r²SCAN": 0.88}, "phonon_energy_meV": {"HSE06": 24, "DD-r²SCAN": 25, "HISS": 25, "r²SCAN": 23}, "Huang_Rhys_factor": {"HSE06": 36.0, "DD-r²SCAN": 39.0, "HISS": 39.0, "r²SCAN": 30.0}}], "electron_capture": {"reaction": "La_Zr–Ta_Hf(-1) + e⁻ → La_Zr–Ta_Hf(-2)", "centre": "repulsive", "energy_released_eV": {"HSE06": 0.45, "DD-r²SCAN": 0.69, "HISS": 0.46, "r²SCAN": 0.14}, "barrier_rests_on_an_extended_curve_in": "DD-r²SCAN", "Marcus's_barrier_eV": {"HSE06": 0.13, "DD-r²SCAN": 0.08, "HISS": 0.16, "r²SCAN": 0.21}, "absorbed_light_that_frees_the_carrier_eV": {"HSE06": 1.87, "DD-r²SCAN": 2.16, "HISS": 2.06, "r²SCAN": 1.43}, "direct_multiphonon_cross_section_at_300_K_cm²": {"HSE06": 1.3e-20, "DD-r²SCAN": 7.4e-19, "HISS": 1.6e-21, "r²SCAN": 6.8e-22}, "its_range_among_the_hybrids_in_decades": 2.7, "in_HSE06": {"coupling_eV_per_u½Å": 0.015, "coupling_taken_at": "La_Zr–Ta_Hf(-2)", "Sommerfeld_factor_at_300_K": 0.015, "coefficient_at_300_K_cm³_per_s": 1.1e-13, "cross_section_cm²": {"150 K": "under 1e-24", "450 K": 5.4e-19}, "its_activation_energy_near_300_K_eV": 0.28}}, "hole_capture": {"reaction": "La_Zr–Ta_Hf(-2) + h⁺ → La_Zr–Ta_Hf(-1)", "centre": "attractive", "energy_released_eV": {"HSE06": 5.17, "DD-r²SCAN": 5.64, "HISS": 6.03, "r²SCAN": 4.33}, "barrier_on_the_curves_eV": {"HSE06": "over 2.5", "DD-r²SCAN": "over 2.5", "HISS": "over 2.5", "r²SCAN": "over 2.5"}, "Marcus's_barrier_eV": {"HSE06": "over 2.5", "DD-r²SCAN": "over 2.5", "HISS": "over 2.5", "r²SCAN": 2.42}, "emitted_light_eV": {"HSE06": 3.75, "DD-r²SCAN": 4.17, "HISS": 4.44, "r²SCAN": 3.04}, "its_width_at_0_K_eV": {"HSE06": 0.46, "DD-r²SCAN": 0.46, "HISS": 0.47, "r²SCAN": 0.45}, "doubts_on_the_cross_section": "In HSE06 the capture releases over three times its relaxation energy, where one vibration gives far too little, and other routes usually take over. The coupling along the line is very weak, as it is where symmetry forbids it, so other vibrations, or a band just past the edge, may carry the capture. An attractive centre often captures much faster through its hydrogen-like states.", "direct_multiphonon_cross_section_at_300_K_cm²": {"HSE06": "under 1e-24", "DD-r²SCAN": "under 1e-24", "HISS": "under 1e-24", "r²SCAN": "under 1e-24"}, "in_HSE06": {"coupling_eV_per_u½Å": 0.0029, "coupling_taken_at": "La_Zr–Ta_Hf(-2)", "Sommerfeld_factor_at_300_K": 18.0}}, "agreement_between_methods": {"the_level_lies": {"in the gap's upper half": "HSE06, DD-r²SCAN, HISS and r²SCAN"}, "the_lower_barrier_on_the_curves_is": {"the electron's": "HSE06, DD-r²SCAN, HISS and r²SCAN"}, "the_electron's_capture_is": {"not inverted": "HSE06, DD-r²SCAN, HISS and r²SCAN"}, "the_hole's_capture_is": {"inverted": "HSE06, DD-r²SCAN, HISS and r²SCAN"}, "range_of_λ_among_the_hybrids_as_percent_of_its_mean": 10}, "atoms_in_HSE06": {"orbital_that_takes_the_carrier": "By Löwdin's projections at x = 0.5 and one k-point, which can make like atoms differ, it has 48% on Ta1 (mostly d) and 17% on Zr1 (mostly d), and 5% on the half of the atoms that is furthest from the defect.", "bonds_and_near_distances_that_change_most_Å_from_-1_to_-2": ["O8–Ta1 2.275 → 2.935", "O5–La1 2.863 → 2.644", "O2–Ta1 2.071 → 2.235", "Zr2–O6 2.285 → 2.131", "Zr3–O8 2.255 → 2.140", "O5–Ta1 2.169 → 2.072"], "columns": "atom | place at x = 0, in Å from the defect's middle | move to x = 1, in Å | moments at x = 0 and 1, in μB | Bader charges likewise", "nearest_atoms": ["La1 | -0.12 1.29 -1.24 | 0.01 0.00 0.00 | 0.03 0.00 | 2.19 2.19", "Ta1 | 0.12 -1.29 1.24 | 0.35 0.13 0.20 | 0.67 0.00 | 2.68 2.35", "O1 | -0.86 0.35 0.86 | 0.14 0.02 0.13 | 0.02 0.00 | -1.34 -1.35", "O2 | -1.27 -2.23 2.44 | 0.03 0.01 -0.05 | 0.02 0.00 | -1.37 -1.38", "O3 | 0.65 -0.27 3.00 | -0.18 -0.12 0.32 | 0.01 0.00 | -1.35 -1.34", "O4 | 1.16 -2.63 -0.03 | -0.02 0.10 0.05 | 0.03 0.00 | -1.39 -1.40", "O5 | 1.76 -0.16 0.37 | -0.07 0.11 -0.20 | 0.03 0.00 | -1.39 -1.39", "O6 | 1.35 -2.60 2.45 | -0.06 -0.17 0.08 | 0.01 0.00 | -1.38 -1.38", "O7 | 0.78 -0.45 -2.27 | -0.04 -0.02 -0.02 | 0.01 0.00 | -1.36 -1.35", "O8 | -1.48 -2.24 -0.07 | -0.15 -0.14 -0.14 | 0.02 0.00 | -1.39 -1.35", "O9 | 1.27 2.58 0.06 | 0.00 0.01 0.01 | 0.00 0.00 | -1.38 -1.38", "O10 | -2.10 0.33 -2.16 | 0.00 0.00 0.00 | 0.00 0.00 | -1.35 -1.37", "O11 | -1.54 2.83 0.06 | 0.00 -0.03 0.00 | 0.00 0.00 | -1.38 -1.39", "O12 | -1.36 2.87 -2.65 | -0.01 0.01 -0.01 | 0.00 0.00 | -1.39 -1.40", "Zr1 | 2.41 -1.25 3.75 | -0.05 0.01 -0.06 | 0.01 0.00 | 2.73 2.48", "Zr2 | -0.23 -3.61 3.74 | -0.03 0.00 -0.02 | 0.01 0.00 | 2.74 2.73", "Zr3 | -0.22 -3.62 -1.34 | -0.04 0.01 0.02 | 0.01 0.00 | 2.74 2.74", "Zr4 | -0.23 1.41 3.75 | -0.04 0.03 0.05 | 0.02 0.00 | 2.73 2.72"]}, "curves_in_HSE06": {"columns": "x | Q in u½Å | the cell's energy in eV above its own minimum, of La_Zr–Ta_Hf(-1) | of La_Zr–Ta_Hf(-2). Brackets mark a point that the curve leaves out, as one charge's electrons are changing their state there or before it, and a dash one that wasn't obtained.", "points": ["-0.74 | -4.86 | 2.654 | –", "-0.57 | -3.77 | 1.437 | (2.331)", "-0.39 | -2.61 | 0.619 | (1.530)", "-0.27 | -1.78 | 0.269 | (1.162)", "0.00 | 0.00 | 0.000 | (0.798)", "0.25 | 1.65 | 0.152 | 0.716", "0.50 | 3.31 | 0.363 | 0.506", "0.75 | 4.96 | 0.622 | 0.166", "1.00 | 6.61 | 1.134 | 0.000", "1.24 | 8.21 | 1.982 | 0.203", "1.41 | 9.32 | 2.813 | 0.618", "1.60 | 10.59 | 4.037 | 1.416", "1.80 | 11.88 | 5.602 | 2.614"]}, "host_crystal": {"primitive_cell_Å": ["0.0000 5.0511 0.0000", "-0.0077 0.0000 5.0781", "5.2654 0.0000 -0.0080"], "supercell_matrix": [[-2, 1, -1], [1, -2, -1], [-1, -2, 1]], "nearest_image_Å": 12.5, "means_over_directions_in_r²SCAN": {"optical_permittivity": 4.88, "static_permittivity": 23.6, "mean_longitudinal_optical_phonon_meV": 83}, "masses_of_one_band_and_valley_in_HSE06": {"electron": {"density_of_states": 1.8, "harmonic_mean": 1.8}, "hole": {"density_of_states": 2.5, "harmonic_mean": 1.7}}}, "notes_on_the_results": {"notes_with_values_in_HSE06_unless_they_name_another_method": ["La_Zr–Ta_Hf(-2) is never the lowest charge (a negative U), by at least 0.02 eV: -1 and -4 are equal at 5.16 eV from the valence band's edge.", "In the search for starts La_Zr–Ta_Hf(-2) had another spin within 0.1 eV, so its spin is undecided.", "At the other charge's structure La_Zr–Ta_Hf(-2) has a lower electronic state than the one whose values are given: by 0.29 eV in HSE06 (net spin 2 μB), 0.42 eV in DD-r²SCAN (net spin 2 μB) and 0.44 eV in HISS (net spin 2 μB).", "In HSE06, DD-r²SCAN and HISS the carrier changes its orbital on the defect between the minima. The curves keep to one orbital, so barriers beyond that change are less sure."]}, "run_times": ["HSE06 relaxation and search for lower electronic states in our DFT code, 3 runs (144 atoms): 42 to 54 s each on one H100.", "HSE06 in our DFT code: both charges' relaxations, the points of both curves, and the searches for lower electronic states (144 atoms): 289 s on one H100.", "HSE06 relaxation of the perfect supercell, and band edges in the primitive cell, in our DFT code (144 atoms): 24 s on one H200.", "HSE06 electron–phonon couplings with the band edges in our DFT code (144 atoms): 68 s on one H100.", "DD-r²SCAN in our DFT code: both charges' relaxations, the points of both curves, and the searches for lower electronic states (144 atoms): 472 s on one H100.", "DD-r²SCAN relaxation of the perfect supercell, and band edges in the primitive cell, in our DFT code (144 atoms): 24 s on one H200.", "HISS in our DFT code: both charges' relaxations, the points of both curves, and the searches for lower electronic states (144 atoms): 434 s on one H100.", "HISS relaxation of the perfect supercell, and band edges in the primitive cell, in our DFT code (144 atoms): 34 s on one H200.", "r²SCAN in our DFT code: both charges' relaxations, the points of both curves, and the searches for lower electronic states (144 atoms): 1,331 s on 32 vCPUs (AMD EPYC 9755).", "r²SCAN relaxation of the perfect supercell, and band edges in the primitive cell, in our DFT code (144 atoms): 17 s on 32 vCPUs (AMD EPYC)."]}